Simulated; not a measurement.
{"series": "Monolayers of SnS's type, with X and Te", "what_changes": "the element X", "about": "These values are gathered from the members' own records, and the series may have further members that aren't given here. A pair of members is compared in the methods that have both. The methods disagree on it if two put it in opposite orders, each by more than any stated margin, and it's otherwise too close to tell if one is within that margin. Signs are counted likewise. A percentage is null where the mean size is within the margin. Agreement between methods doesn't show that they're right.", "quantities": [{"quantity": "the size of the polarisation along x, in pC/m", "methods_and_checks": ["Plane-wave PAW DFT in VASP, for free-standing layers with static nuclei, each in its method's own structure. Any values in HSE06 or the RPA are instead single points on the r²SCAN+rVV10 structures. Each layer's type of structure is assumed, and it may never have been made in that form. The layer has two puckered planes, in a rectangular cell of 4 atoms. Its polar shift is the metals' along x (armchair), against the chalcogens that they face across the layer. The barrier is the top of the path over the polar form, with that form's lattice held. A free lattice could instead turn its polar axis by way of the form with the shift along the diagonal, which lies far lower. Polarisations, energies and gaps weren't checked against measurements. r²SCAN+rVV10's polar displacements are 21% off those measured in bulk crystals."], "members": [{"member": "GeTe", "note": "In r²SCAN another form lies lower. In r²SCAN+rVV10, r²SCAN, PBEsol and LDA its energies are single points with 20×20 k-points, which is finer than in most cases. Its own record lists a doubt.", "r²SCAN+rVV10": 387.0, "r²SCAN": 407.0, "PBEsol": 255.0}, {"member": "PbTe", "r²SCAN+rVV10": 0.0, "r²SCAN": 0.0, "PBEsol": 0.0}, {"member": "SnTe", "note": "In r²SCAN+rVV10 and r²SCAN its energies are single points with 20×20 k-points, which is finer than in most cases. Its HSE06 values are at 500 eV and 10×10 k-points, which is finer than in most cases.", "r²SCAN+rVV10": 224.0, "r²SCAN": 269.0, "PBEsol": 0.0}], "agreement": {"margin": 2.0, "all methods": {"on_each_member's_sign": {"agree": 1, "disagree": 0, "too_close_to_tell": 2}, "on_each_pair's_order": {"agree": 2, "disagree": 0, "too_close_to_tell": 1}}, "r²SCAN against r²SCAN+rVV10": {"on_each_member's_sign": {"agree": 2, "disagree": 0, "too_close_to_tell": 1}, "on_each_pair's_order": {"agree": 3, "disagree": 0}, "mean_difference": 21.7, "mean_absolute_difference_as_percent_of_the_mean_size": 10.6, "mean_absolute_difference_in_changes_between_members_as_percent_of_their_mean_size": 11.6}, "PBEsol against r²SCAN+rVV10": {"on_each_member's_sign": {"agree": 1, "disagree": 0, "too_close_to_tell": 2}, "on_each_pair's_order": {"agree": 2, "disagree": 0, "too_close_to_tell": 1}, "mean_difference": -119.0, "mean_absolute_difference_as_percent_of_the_mean_size": 58.3, "mean_absolute_difference_in_changes_between_members_as_percent_of_their_mean_size": 57.9}}}, {"quantity": "the barrier to uniform reversal with the lattice held, in meV per cell"}, {"quantity": "the energy with no polar shift over the polar form's, on that form's lattice, in meV per cell", "methods_and_checks": ["Plane-wave PAW DFT in VASP, for free-standing layers with static nuclei, each in its method's own structure. Any values in HSE06 or the RPA are instead single points on the r²SCAN+rVV10 structures. Each layer's type of structure is assumed, and it may never have been made in that form. The layer has two puckered planes, in a rectangular cell of 4 atoms. Its polar shift is the metals' along x (armchair), against the chalcogens that they face across the layer. The barrier is the top of the path over the polar form, with that form's lattice held. A free lattice could instead turn its polar axis by way of the form with the shift along the diagonal, which lies far lower. Polarisations, energies and gaps weren't checked against measurements. r²SCAN+rVV10's polar displacements are 21% off those measured in bulk crystals."], "members": [{"member": "GeTe", "note": "In r²SCAN another form lies lower. In r²SCAN+rVV10, r²SCAN, PBEsol and LDA its energies are single points with 20×20 k-points, which is finer than in most cases. Its own record lists a doubt.", "r²SCAN+rVV10": 115.08, "r²SCAN": 177.09, "PBEsol": 10.27}, {"member": "PbTe", "r²SCAN+rVV10": 0.02, "r²SCAN": 0.0, "PBEsol": 0.0}, {"member": "SiTe", "note": "In r²SCAN+rVV10, r²SCAN, PBEsol and LDA another form lies lower. In r²SCAN+rVV10, r²SCAN, PBEsol and LDA its energies are single points with 20×20 k-points, which is finer than in most cases. Its own record lists a doubt.", "r²SCAN+rVV10": 144.65, "r²SCAN": 192.71, "PBEsol": 28.34}, {"member": "SnTe", "note": "In r²SCAN+rVV10 and r²SCAN its energies are single points with 20×20 k-points, which is finer than in most cases. Its HSE06 values are at 500 eV and 10×10 k-points, which is finer than in most cases.", "r²SCAN": 38.12, "PBEsol": 0.0}]}, {"quantity": "the polar shift along x, in Å", "methods_and_checks": ["Plane-wave PAW DFT in VASP, for free-standing layers with static nuclei, each in its method's own structure. Any values in HSE06 or the RPA are instead single points on the r²SCAN+rVV10 structures. Each layer's type of structure is assumed, and it may never have been made in that form. The layer has two puckered planes, in a rectangular cell of 4 atoms. Its polar shift is the metals' along x (armchair), against the chalcogens that they face across the layer. The barrier is the top of the path over the polar form, with that form's lattice held. A free lattice could instead turn its polar axis by way of the form with the shift along the diagonal, which lies far lower. Polarisations, energies and gaps weren't checked against measurements. r²SCAN+rVV10's polar displacements are 21% off those measured in bulk crystals."], "members": [{"member": "GeTe", "note": "In r²SCAN another form lies lower. In r²SCAN+rVV10, r²SCAN, PBEsol and LDA its energies are single points with 20×20 k-points, which is finer than in most cases. Its own record lists a doubt.", "r²SCAN+rVV10": 0.343, "r²SCAN": 0.393, "PBEsol": 0.183}, {"member": "PbTe", "r²SCAN+rVV10": 0.002, "r²SCAN": 0.002, "PBEsol": 0.0}, {"member": "SiTe", "note": "In r²SCAN+rVV10, r²SCAN, PBEsol and LDA another form lies lower. In r²SCAN+rVV10, r²SCAN, PBEsol and LDA its energies are single points with 20×20 k-points, which is finer than in most cases. Its own record lists a doubt.", "r²SCAN+rVV10": 0.353, "r²SCAN": 0.389, "PBEsol": 0.225}, {"member": "SnTe", "note": "In r²SCAN+rVV10 and r²SCAN its energies are single points with 20×20 k-points, which is finer than in most cases. Its HSE06 values are at 500 eV and 10×10 k-points, which is finer than in most cases.", "r²SCAN+rVV10": 0.221, "r²SCAN": 0.289, "PBEsol": 0.0}], "agreement": {"margin": 0.01, "all methods": {"on_each_member's_sign": {"agree": 2, "disagree": 0, "too_close_to_tell": 2}, "on_each_pair's_order": {"agree": 4, "disagree": 0, "too_close_to_tell": 2}}, "r²SCAN against r²SCAN+rVV10": {"on_each_member's_sign": {"agree": 3, "disagree": 0, "too_close_to_tell": 1}, "on_each_pair's_order": {"agree": 5, "disagree": 0, "too_close_to_tell": 1}, "mean_difference": 0.0385, "mean_absolute_difference_as_percent_of_the_mean_size": 16.8, "mean_absolute_difference_in_changes_between_members_as_percent_of_their_mean_size": 18.6}, "PBEsol against r²SCAN+rVV10": {"on_each_member's_sign": {"agree": 2, "disagree": 0, "too_close_to_tell": 2}, "on_each_pair's_order": {"agree": 4, "disagree": 0, "too_close_to_tell": 2}, "mean_difference": -0.128, "mean_absolute_difference_as_percent_of_the_mean_size": 55.6, "mean_absolute_difference_in_changes_between_members_as_percent_of_their_mean_size": 58.6}}}, {"quantity": "the gap, in eV", "methods_and_checks": ["Plane-wave PAW DFT in VASP, for free-standing layers with static nuclei, each in its method's own structure. Any values in HSE06 or the RPA are instead single points on the r²SCAN+rVV10 structures. Each layer's type of structure is assumed, and it may never have been made in that form. The layer has two puckered planes, in a rectangular cell of 4 atoms. Its polar shift is the metals' along x (armchair), against the chalcogens that they face across the layer. The barrier is the top of the path over the polar form, with that form's lattice held. A free lattice could instead turn its polar axis by way of the form with the shift along the diagonal, which lies far lower. Polarisations, energies and gaps weren't checked against measurements. r²SCAN+rVV10's polar displacements are 21% off those measured in bulk crystals."], "members": [{"member": "GeTe", "note": "In r²SCAN another form lies lower. In r²SCAN+rVV10, r²SCAN, PBEsol and LDA its energies are single points with 20×20 k-points, which is finer than in most cases. Its own record lists a doubt.", "r²SCAN+rVV10": 0.93, "r²SCAN": 1.036, "PBEsol": 0.634, "PBEsol with spin–orbit coupling": 0.582}, {"member": "PbTe", "r²SCAN+rVV10": 1.515, "r²SCAN": 1.549, "PBEsol": 1.149}, {"member": "SiTe", "note": "In r²SCAN+rVV10, r²SCAN, PBEsol and LDA another form lies lower. In r²SCAN+rVV10, r²SCAN, PBEsol and LDA its energies are single points with 20×20 k-points, which is finer than in most cases. Its own record lists a doubt.", "r²SCAN+rVV10": 0.399, "r²SCAN": 0.476, "PBEsol": 0.185, "PBEsol with spin–orbit coupling": 0.155}, {"member": "SnTe", "note": "In r²SCAN+rVV10 and r²SCAN its energies are single points with 20×20 k-points, which is finer than in most cases. Its HSE06 values are at 500 eV and 10×10 k-points, which is finer than in most cases.", "r²SCAN+rVV10": 0.918, "r²SCAN": 1.029, "PBEsol": 0.546, "PBEsol with spin–orbit coupling": 0.428}], "agreement": {"margin": 0.02, "all methods": {"on_each_member's_sign": {"agree": 4, "disagree": 0}, "on_each_pair's_order": {"agree": 5, "disagree": 0, "too_close_to_tell": 1}}, "r²SCAN against r²SCAN+rVV10": {"on_each_member's_sign": {"agree": 4, "disagree": 0}, "on_each_pair's_order": {"agree": 5, "disagree": 0, "too_close_to_tell": 1}, "mean_difference": 0.082, "mean_absolute_difference_as_percent_of_the_mean_size": 8.7, "mean_absolute_difference_in_changes_between_members_as_percent_of_their_mean_size": 7.7}, "PBEsol against r²SCAN+rVV10": {"on_each_member's_sign": {"agree": 4, "disagree": 0}, "on_each_pair's_order": {"agree": 5, "disagree": 0, "too_close_to_tell": 1}, "mean_difference": -0.312, "mean_absolute_difference_as_percent_of_the_mean_size": 33.2, "mean_absolute_difference_in_changes_between_members_as_percent_of_their_mean_size": 16.2}, "PBEsol with spin–orbit coupling against r²SCAN+rVV10": {"on_each_member's_sign": {"agree": 3, "disagree": 0}, "on_each_pair's_order": {"agree": 2, "disagree": 0, "too_close_to_tell": 1}, "mean_difference": -0.361, "mean_absolute_difference_as_percent_of_the_mean_size": 48.2, "mean_absolute_difference_in_changes_between_members_as_percent_of_their_mean_size": 46.3}}}]}